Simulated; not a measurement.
{"formula": "KB5O6(OH)4·2H2O", "space_group": "Aea2", "property": "Seebeck coefficient against doping and temperature", "of": {"carriers": "holes"}, "method": {"name": "Boltzmann equation at a constant relaxation time, on r²SCAN's bands with spin–orbit coupling and without rVV10", "program": "The DFT code and BoltzTraP2 26.3.1", "known_error": "In our only tests with gaps over 1 eV in r²SCAN, on three oxides and TiCoSb, whose gaps reach 2.2 eV, it fell short of all 14 measured coefficients, typically by a third. Our checks add no k-points between the lines that a note describes, so a value can occasionally be off by several times what they show, above all where many bands cross near an edge, as in a supercell."}, "notes": ["Each mass is that of one parabolic band with as many holes and the same conductivity or Seebeck coefficient.", "The values without an axis are for grains of all orientations side by side.", "While one sign of carrier conducts, the coefficient depends on how the relaxation time changes with energy, and not on its length. The second set of values has scattering in proportion to the density of states, which in doped crystals missed measurements by more, nearly always falling short, and sometimes had the wrong sign.", "The highest power factor is sought among the dopings of 10¹⁷ to 10²¹ per cm³ that give the coefficient the carriers' own sign, and leave the Fermi level within 0.5 eV of the gap.", "Doping only moves the Fermi level in the static crystal's bands, which is crude at 10²¹ per cm³. Phonon drag and polarons are left out, and whether the crystal can be so doped or so heated isn't calculated.", "The remaining notes are on the crystal's structure and ground state.", "The gap in r²SCAN+rVV10 is typically 20 to 30% too narrow, by our tests."], "caution": "Some of these results are doubtful; see the notes after them.", "values": {"net_doping_per_cm3": [1e+18, 1e+19, 1e+20, 1e+21], "seebeck_coefficient_microvolt_per_K": {"300 K": [715, 517, 319, 127], "600 K": [761, 562, 364, 162], "900 K": [791, 592, 394, 194]}, "seebeck_coefficient_with_scattering_by_density_of_states_microvolt_per_K": {"300 K": [671, 473, 276, 93], "600 K": [753, 555, 357, 165], "900 K": [797, 599, 400, 206]}, "seebeck_coefficient_by_axis_microvolt_per_K": {"a": {"300 K": [702, 503, 305, 111], "600 K": [746, 547, 348, 144], "900 K": [768, 570, 371, 167]}, "b": {"300 K": [701, 502, 304, 104], "600 K": [744, 545, 346, 142], "900 K": [781, 582, 384, 186]}, "c": {"300 K": [752, 554, 357, 166], "600 K": [790, 592, 393, 190], "900 K": [817, 619, 420, 220]}}, "conductivity_over_relaxation_time_1e18_per_ohm_m_s": {"300 K": [0.0026, 0.026, 0.25, 2.0], "600 K": [0.0014, 0.014, 0.14, 1.2], "900 K": [0.001, 0.01, 0.099, 0.89]}, "conductivity_over_relaxation_time_by_axis_1e18_per_ohm_m_s": {"a": {"300 K": [0.0037, 0.037, 0.36, 2.6], "600 K": [0.0018, 0.018, 0.17, 1.4], "900 K": [0.0012, 0.012, 0.11, 0.98]}, "b": {"300 K": [0.002, 0.02, 0.2, 1.5], "600 K": [0.00096, 0.0096, 0.094, 0.76], "900 K": [0.00064, 0.0064, 0.063, 0.54]}, "c": {"300 K": [0.0021, 0.021, 0.21, 1.9], "600 K": [0.0015, 0.015, 0.15, 1.4], "900 K": [0.0012, 0.012, 0.12, 1.1]}}, "fermi_level_below_the_valence_band_top_eV": {"300 K": [-0.16, -0.1, -0.04, 0.03], "600 K": [-0.38, -0.26, -0.14, -0.02], "900 K": [-0.61, -0.43, -0.25, -0.06]}, "conductivity_mass_in_electron_masses": {"300 K": [11, 11, 11, 14], "600 K": [20, 20, 20, 24], "900 K": [28, 28, 28, 32]}, "seebeck_mass_in_electron_masses": {"300 K": [5.6, 5.6, 5.5, 4.8], "600 K": [4.0, 4.0, 3.9, 3.4], "900 K": [3.3, 3.3, 3.3, 3.0]}, "highest_power_factor_over_relaxation_time_1e10_W_per_m_K2_s": {"300 K": 3.9, "600 K": 3.3, "900 K": 3.3}, "doping_at_that_power_factor_per_cm3": {"300 K": 5e+20, "600 K": 7e+20, "900 K": 9e+20}, "seebeck_coefficient_at_that_power_factor_microvolt_per_K": {"300 K": 190, "600 K": 200, "900 K": 200}, "gap_of_these_bands_eV": 6.39}, "structure": {"cell": {"a": 10.951, "b": 11.071, "c": 8.826}, "sites": [["K", "4a", 0, 0, -0.0017], ["H", "8b", 0.0119, 0.2427, 0.2699], ["H", "8b", 0.0237, 0.3566, 0.1639], ["H", "8b", 0.1609, 0.1721, 0.7295], ["H", "8b", 0.251, 0.3147, 0.1442], ["B", "4a", 0, 0, 0.4025], ["B", "8b", 0.1909, 0.0949, 0.3071], ["B", "8b", 0.2067, 0.4454, 0.9996], ["O", "8b", 0.0145, 0.1736, 0.7571], ["O", "8b", 0.0672, 0.0855, 0.3051], ["O", "8b", 0.0836, 0.4305, 1.0003], ["O", "8b", 0.215, 0.3851, 0.5917], ["O", "8b", 0.2379, 0.0268, 0.9031], ["O", "8b", 0.2486, 0.1742, 0.2135]], "relaxed_in": "r²SCAN+rVV10", "starting_structure": "a calculated one from the Materials Project"}, "ground_state": {"method": "r²SCAN+rVV10", "program": "dft", "energy_above_hull_meV_per_atom": 6, "magnetic_order": "none"}, "notes_on_the_results": {"notes": ["The holes are so heavy that they may hop rather than move in bands, which the calculation assumes.", "The bands have a gap of 6.39 eV, against a gap of 6.39 eV without spin–orbit coupling. Without spin–orbit coupling the ground state has a narrower gap, of 6.26 eV, but these bands' own was kept.", "Within 0.3 eV of their top, the valence bands have maxima at Γ (one valley), at the zone-boundary point k = (0.5, 0.5, 0.5) (one valley, 0.08 eV lower), at the zone-boundary point k = (0, 1, 0) (one valley, 0.28 eV lower) and at the zone-boundary point k = (0.5, 1, 0) (one valley, 0.29 eV lower). Here k is in the reciprocal axes of the conventional cell. Valleys with a barrier of under 15 meV between them count as one. Where two bands cross, the interpolation can make the crossing look like a valley.", "The sums count the calculated bands' states within 1.2 eV of the band edges, with BoltzTraP2's limit on the Fermi function's argument (fd._FD_XMAX) set to 60. For the second set, our script finds the mean squared velocity at each energy in bins of 0.005 meV, on up to eight randomly shifted k-meshes.", "BoltzTraP2 interpolated the bands from 160 k-points that symmetry leaves distinct, and misses further points near the edges by about 1 meV. The crystal's lattice planes lie up to 11.0 Å apart, so each k-point near a band edge was put on a line of 12 across the zone, at right angles to those planes. As a check, the sums were repeated with lines of half as many, and with a Fourier series that is smoother from one line to the next, each time with other random shifts. That changes the given tables of Seebeck coefficients and conductivities by 5% or less, with a coefficient's size taken as at least 86 μV/K and at most 500.", "The remaining notes are on the crystal's structure and ground state.", "Learned potentials relaxed some other structures of this formula and put them higher, and DFT didn't calculate them, so one may still be lower."]}, "run_times": {"this_property": ["r²SCAN single point (52 atoms, 24 k-points): 31 s on 4 vCPUs (AMD EPYC).", "r²SCAN single point (52 atoms, 96 k-points): 21 s on 16 vCPUs (AMD EPYC).", "r²SCAN single point with band energies, 2 runs (52 atoms, 24 k-points): 9 s (bands at 4 k-points) and 28 s (bands at 42 k-points) on 16 vCPUs (AMD EPYC).", "r²SCAN+SOC single point with band energies, 3 runs (52 atoms, 24 k-points): from 42 s (bands at 8 k-points) to 2.7 min (bands at 56 k-points) on 16 vCPUs (Intel Xeon), summing to 4.8 min.", "r²SCAN+SOC single point with band energies (52 atoms, 24 k-points, bands at 102 k-points): 3.0 min on 16 vCPUs (Intel Xeon).", "BoltzTraP2, band interpolation and Boltzmann transport, 3 runs (52 atoms, 52 bands): from 54 s to 58 s (both of those: 160 irreducible k-points) on 4 vCPUs (AMD EPYC), summing to 2.8 min.", "BoltzTraP2, band interpolation and search for valleys (52 atoms, 52 bands, 64 irreducible k-points): 3 s on 4 vCPUs (AMD EPYC).", "Together these used 2.6 vCPU-hours."]}}